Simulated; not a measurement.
{"material": "amorphous Ca₀.₆Er₀.₄O₁.₀₃N₀.₁₁ on 4H-SiC", "family": "amorphous insulators on GaN and silicon carbide", "design": {"channel": "4H-SiC", "host": "Ca", "guest": "Er", "share": 0.4, "nitrogen": 0.1}, "what": "one periodic stack of partly crystallised Ca₀.₆Er₀.₄O₁.₀₃N₀.₁₁ and 4H-SiC(0001), with two interfaces", "formula": "Ca27Er18C120H24N6O57Si120", "method": "Quenched from the melt with the learned potential PET-MAD, and partly relaxed in r²SCAN (our DFT code) with the channel's inner planes held. The barriers use this stack's line-up, HSE06 edges for the channel, and dielectric-dependent PBE0 edges for the vibrating glass. The channel is two mirrored halves, whose backs are capped with hydrogen and face each other across a gap.", "check_against_measurements": {"summary": "Barriers for holes were compared with 18 photoemission values from three groups, mostly of simple oxides on GaN. A change of insulator within one group's values was 0.63 eV off, against 1.03 eV for predicting no change, but among the metal oxides alone it was hardly better than predicting no change. Barriers for electrons failed the same check (1.6 eV off, no better than no change), and oxynitrides, the interface's own dipole and the other properties are unchecked.", "properties": {"barrier for holes": {"bar": "missed, with an error in a change of 0.63 eV, where 0.5 was allowed and predicting no change gives 1.03", "least_change_taken_as_resolved": "0.65 eV"}}, "failed": {"barrier for electrons": "an error in a change of 1.63 eV, against a bar of 0.50 and 1.60 for predicting no change"}}, "known_limit": "Against 12 measured cases on GaN and SiC, ten of this method's conduction edges were within about 0.8 eV, as often high as low. MgO's was about 3 eV too low, and that of an oxide of Al and Ti 1.5 eV too high. So a change in the barrier for electrons between insulators was no better than predicting none. Where our DFT code holds a lanthanide's 4f shell in the core, it uses pslibrary's PAW files with an added f projector. That projector was set by agreement with VASP, so a repeat in VASP isn't wholly independent.", "caveats": ["The learned potential treated Er as Y. DFT has Er with its 4f shell in the core, so the edges leave out any 4f levels.", "By our own rule, a cell is partly crystallised if its cations' strongest Bragg peak is over half a perfect crystal's. Glassy ones have 0.15 to 0.4 of it, and some lie between.", "The hybrid's gaps of these glasses can miss those of real films by about 2 eV either way. Silica's is 9.9 eV against a measured 8.9 (Afanas'ev and Stesmans, 2000), and MgO's barriers on GaN are 2.3 eV for holes and 0.1 for electrons, against a measured 1.2 and 2.8 (Supardan and colleagues, 2019)."], "quench_ps": 13.8, "partly_crystallised": true, "strongest_bragg_peak_of_the_cations": 0.523, "barriers_ev": {"electrons": -0.635, "holes": 1.222}, "r2scan_gap_at_one_k_point_ev": 0.904, "largest_force_left_ev_angstrom": 0.119, "structure_from_learned_potential": {"lattice_angstrom": [[9.228, 5.328, 0.0], [-9.228, 5.328, 0.0], [0.0, 0.0, 51.032]], "sites_fractional": [["Si", 0.0011, 0.5083, 0.5372], ["Si", 0.1711, 0.8409, 0.5373], ["Si", 0.003, 0.9987, 0.5386], ["Si", 0.1619, 0.3368, 0.5382], ["Si", 0.3338, 0.669, 0.5296], ["Si", 0.3362, 0.182, 0.5382], ["Si", 0.5031, 0.5092, 0.5378], ["Si", 0.6712, 0.8445, 0.538], ["Si", 0.4957, 0.0034, 0.5384], ["Si", 0.6673, 0.3306, 0.5369], ["Si", 0.8263, 0.6627, 0.5387], ["Si", 0.8383, 0.1717, 0.5386], ["C", 0.1685, 0.6725, 0.5239], ["C", 0.3345, 0.0101, 0.5252], ["C", 0.1657, 0.1717, 0.5255], ["C", 0.332, 0.5001, 0.5246], ["C", 0.5004, 0.8382, 0.5248], ["C", 0.5041, 0.342, 0.525], ["C", 0.6673, 0.6743, 0.5252], ["C", 0.8387, 0.0057, 0.5253], ["C", 0.6669, 0.1634, 0.525], ["C", 0.8322, 0.5011, 0.5248], ["C", 0.9984, 0.8299, 0.5255], ["C", 1.0, 0.3398, 0.525], ["Si", 0.1661, 0.6675, 0.4868], ["Si", 0.3337, 0.0028, 0.4882], ["Si", 0.166, 0.1671, 0.4883], ["Si", 0.3329, 0.4987, 0.4871], ["Si", 0.501, 0.8351, 0.4872], ["Si", 0.5009, 0.3348, 0.4881], ["Si", 0.6676, 0.6681, 0.4882], ["Si", 0.8348, 0.0011, 0.4883], ["Si", 0.6667, 0.1658, 0.4881], ["Si", 0.8328, 0.5001, 0.488], ["Si", 0.9992, 0.8326, 0.4884], ["Si", 0.9993, 0.3336, 0.4881], ["C", 0.1667, 0.5, 0.4754], ["C", 0.3333, 0.8333, 0.4754], ["C", 0.1667, 1.0, 0.4754], ["C", 0.3333, 0.3333, 0.4754], ["C", 0.5, 0.6667, 0.4754], ["C", 0.5, 0.1667, 0.4754], ["C", 0.6667, 0.5, 0.4754], ["C", 0.8333, 0.8333, 0.4754], ["C", 0.6667, 1.0, 0.4754], ["C", 0.8333, 0.3333, 0.4754], ["C", 0.0, 0.6667, 0.4754], ["C", 0.0, 0.1667, 0.4754], ["Si", 0.1667, 0.5, 0.4383], ["Si", 0.3333, 0.8333, 0.4383], ["Si", 0.1667, 1.0, 0.4383], ["Si", 0.3333, 0.3333, 0.4383], ["Si", 0.5, 0.6667, 0.4383], ["Si", 0.5, 0.1667, 0.4383], ["Si", 0.6667, 0.5, 0.4383], ["Si", 0.8333, 0.8333, 0.4383], ["Si", 0.6667, 1.0, 0.4383], ["Si", 0.8333, 0.3333, 0.4383], ["Si", 0.0, 0.6667, 0.4383], ["Si", 0.0, 0.1667, 0.4383], ["C", 0.1667, 0.6667, 0.426], ["C", 0.3333, 0.0, 0.426], ["C", 0.1667, 0.1667, 0.426], ["C", 0.3333, 0.5, 0.426], ["C", 0.5, 0.8333, 0.426], ["C", 0.5, 0.3333, 0.426], ["C", 0.6667, 0.6667, 0.426], ["C", 0.8333, 0.0, 0.426], ["C", 0.6667, 0.1667, 0.426], ["C", 0.8333, 0.5, 0.426], ["C", 0.0, 0.8333, 0.426], ["C", 0.0, 0.3333, 0.426], ["Si", 0.1667, 0.6667, 0.389], ["Si", 0.3333, 0.0, 0.389], ["Si", 0.1667, 0.1667, 0.389], ["Si", 0.3333, 0.5, 0.389], ["Si", 0.5, 0.8333, 0.389], ["Si", 0.5, 0.3333, 0.389], ["Si", 0.6667, 0.6667, 0.389], ["Si", 0.8333, 0.0, 0.389], ["Si", 0.6667, 0.1667, 0.389], ["Si", 0.8333, 0.5, 0.389], ["Si", 0.0, 0.8333, 0.389], ["Si", 0.0, 0.3333, 0.389], ["C", 1.0, 0.5, 0.3768], ["C", 0.1667, 0.8333, 0.3768], ["C", 0.0, 0.0, 0.3768], ["C", 0.1667, 0.3333, 0.3768], ["C", 0.3333, 0.6667, 0.3768], ["C", 0.3333, 0.1667, 0.3768], ["C", 0.5, 0.5, 0.3768], ["C", 0.6667, 0.8333, 0.3768], ["C", 0.5, 1.0, 0.3768], ["C", 0.6667, 0.3333, 0.3768], ["C", 0.8333, 0.6667, 0.3768], ["C", 0.8333, 0.1667, 0.3768], ["Si", 1.0, 0.5, 0.3396], ["Si", 0.1667, 0.8333, 0.3396], ["Si", 0.0, 0.0, 0.3396], ["Si", 0.1667, 0.3333, 0.3396], ["Si", 0.3333, 0.6667, 0.3396], ["Si", 0.3333, 0.1667, 0.3396], ["Si", 0.5, 0.5, 0.3396], ["Si", 0.6667, 0.8333, 0.3396], ["Si", 0.5, 1.0, 0.3396], ["Si", 0.6667, 0.3333, 0.3396], ["Si", 0.8333, 0.6667, 0.3396], ["Si", 0.8333, 0.1667, 0.3396], ["C", 0.1667, 0.6667, 0.3273], ["C", 0.3333, 0.0, 0.3273], ["C", 0.1667, 0.1667, 0.3273], ["C", 0.3333, 0.5, 0.3273], ["C", 0.5, 0.8333, 0.3273], ["C", 0.5, 0.3333, 0.3273], ["C", 0.6667, 0.6667, 0.3273], ["C", 0.8333, 0.0, 0.3273], ["C", 0.6667, 0.1667, 0.3273], ["C", 0.8333, 0.5, 0.3273], ["C", 0.0, 0.8333, 0.3273], ["C", 0.0, 0.3333, 0.3273], ["H", 0.1667, 0.6667, 0.3063], ["H", 0.3333, 0.0, 0.3063], ["H", 0.1667, 0.1667, 0.3063], ["H", 0.3333, 0.5, 0.3063], ["H", 0.5, 0.8333, 0.3063], ["H", 0.5, 0.3333, 0.3063], ["H", 0.6667, 0.6667, 0.3063], ["H", 0.8333, 0.0, 0.3063], ["H", 0.6667, 0.1667, 0.3063], ["H", 0.8333, 0.5, 0.3063], ["H", 0.0, 0.8333, 0.3063], ["H", 0.0, 0.3333, 0.3063], ["Si", 0.0001, 0.5002, 0.9994], ["Si", 0.159, 0.8291, 0.9978], ["Si", 0.0003, 0.9987, 0.9999], ["Si", 0.1708, 0.3332, 0.9972], ["Si", 0.3302, 0.6649, 0.9996], ["Si", 0.3327, 0.1657, 0.0061], ["Si", 0.5002, 0.4979, 0.9999], ["Si", 0.6651, 0.832, 0.9994], ["Si", 0.4975, 0.9958, 0.998], ["Si", 0.6648, 0.3293, 0.9994], ["Si", 0.8319, 0.6683, 0.9999], ["Si", 0.8348, 0.1656, 0.9985], ["C", 0.1647, 0.6673, 0.0121], ["C", 0.3304, 0.9959, 0.0114], ["C", 0.1657, 0.1657, 0.0128], ["C", 0.3334, 0.499, 0.012], ["C", 0.4988, 0.8326, 0.012], ["C", 0.5003, 0.3319, 0.0131], ["C", 0.6652, 0.666, 0.0126], ["C", 0.8334, 0.9992, 0.0119], ["C", 0.6654, 0.1629, 0.0115], ["C", 0.8311, 0.4987, 0.0118], ["C", 0.999, 0.833, 0.0126], ["C", 0.0017, 0.3328, 0.0113], ["Si", 0.1659, 0.6667, 0.0488], ["Si", 0.3327, 0.9982, 0.0493], ["Si", 0.1659, 0.1668, 0.0498], ["Si", 0.333, 0.5001, 0.0487], ["Si", 0.5002, 0.8334, 0.0488], ["Si", 0.5006, 0.3337, 0.05], ["Si", 0.6663, 0.667, 0.0491], ["Si", 0.833, 0.9998, 0.0489], ["Si", 0.6669, 0.1657, 0.0486], ["Si", 0.8332, 0.4997, 0.0488], ["Si", 0.9998, 0.8329, 0.0491], ["Si", 0.0006, 0.3335, 0.0484], ["C", 0.1667, 0.5, 0.0616], ["C", 0.3333, 0.8333, 0.0616], ["C", 0.1667, 1.0, 0.0616], ["C", 0.3333, 0.3333, 0.0616], ["C", 0.5, 0.6667, 0.0616], ["C", 0.5, 0.1667, 0.0616], ["C", 0.6667, 0.5, 0.0616], ["C", 0.8333, 0.8333, 0.0616], ["C", 0.6667, 1.0, 0.0616], ["C", 0.8333, 0.3333, 0.0616], ["C", 0.0, 0.6667, 0.0616], ["C", 0.0, 0.1667, 0.0616], ["Si", 0.1667, 0.5, 0.0987], ["Si", 0.3333, 0.8333, 0.0987], ["Si", 0.1667, 1.0, 0.0987], ["Si", 0.3333, 0.3333, 0.0987], ["Si", 0.5, 0.6667, 0.0987], ["Si", 0.5, 0.1667, 0.0987], ["Si", 0.6667, 0.5, 0.0987], ["Si", 0.8333, 0.8333, 0.0987], ["Si", 0.6667, 1.0, 0.0987], ["Si", 0.8333, 0.3333, 0.0987], ["Si", 0.0, 0.6667, 0.0987], ["Si", 0.0, 0.1667, 0.0987], ["C", 0.1667, 0.6667, 0.111], ["C", 0.3333, 0.0, 0.111], ["C", 0.1667, 0.1667, 0.111], ["C", 0.3333, 0.5, 0.111], ["C", 0.5, 0.8333, 0.111], ["C", 0.5, 0.3333, 0.111], ["C", 0.6667, 0.6667, 0.111], ["C", 0.8333, 0.0, 0.111], ["C", 0.6667, 0.1667, 0.111], ["C", 0.8333, 0.5, 0.111], ["C", 0.0, 0.8333, 0.111], ["C", 0.0, 0.3333, 0.111], ["Si", 0.1667, 0.6667, 0.148], ["Si", 0.3333, 0.0, 0.148], ["Si", 0.1667, 0.1667, 0.148], ["Si", 0.3333, 0.5, 0.148], ["Si", 0.5, 0.8333, 0.148], ["Si", 0.5, 0.3333, 0.148], ["Si", 0.6667, 0.6667, 0.148], ["Si", 0.8333, 0.0, 0.148], ["Si", 0.6667, 0.1667, 0.148], ["Si", 0.8333, 0.5, 0.148], ["Si", 0.0, 0.8333, 0.148], ["Si", 0.0, 0.3333, 0.148], ["C", 1.0, 0.5, 0.1602], ["C", 0.1667, 0.8333, 0.1602], ["C", 0.0, 0.0, 0.1602], ["C", 0.1667, 0.3333, 0.1602], ["C", 0.3333, 0.6667, 0.1602], ["C", 0.3333, 0.1667, 0.1602], ["C", 0.5, 0.5, 0.1602], ["C", 0.6667, 0.8333, 0.1602], ["C", 0.5, 1.0, 0.1602], ["C", 0.6667, 0.3333, 0.1602], ["C", 0.8333, 0.6667, 0.1602], ["C", 0.8333, 0.1667, 0.1602], ["Si", 1.0, 0.5, 0.1974], ["Si", 0.1667, 0.8333, 0.1974], ["Si", 0.0, 0.0, 0.1974], ["Si", 0.1667, 0.3333, 0.1974], ["Si", 0.3333, 0.6667, 0.1974], ["Si", 0.3333, 0.1667, 0.1974], ["Si", 0.5, 0.5, 0.1974], ["Si", 0.6667, 0.8333, 0.1974], ["Si", 0.5, 1.0, 0.1974], ["Si", 0.6667, 0.3333, 0.1974], ["Si", 0.8333, 0.6667, 0.1974], ["Si", 0.8333, 0.1667, 0.1974], ["C", 0.1667, 0.6667, 0.2097], ["C", 0.3333, 0.0, 0.2097], ["C", 0.1667, 0.1667, 0.2097], ["C", 0.3333, 0.5, 0.2097], ["C", 0.5, 0.8333, 0.2097], ["C", 0.5, 0.3333, 0.2097], ["C", 0.6667, 0.6667, 0.2097], ["C", 0.8333, 0.0, 0.2097], ["C", 0.6667, 0.1667, 0.2097], ["C", 0.8333, 0.5, 0.2097], ["C", 0.0, 0.8333, 0.2097], ["C", 0.0, 0.3333, 0.2097], ["H", 0.1667, 0.6667, 0.2307], ["H", 0.3333, 0.0, 0.2307], ["H", 0.1667, 0.1667, 0.2307], ["H", 0.3333, 0.5, 0.2307], ["H", 0.5, 0.8333, 0.2307], ["H", 0.5, 0.3333, 0.2307], ["H", 0.6667, 0.6667, 0.2307], ["H", 0.8333, 0.0, 0.2307], ["H", 0.6667, 0.1667, 0.2307], ["H", 0.8333, 0.5, 0.2307], ["H", 0.0, 0.8333, 0.2307], ["H", 0.0, 0.3333, 0.2307], ["Ca", 0.3004, 0.6796, 0.7572], ["Er", 0.6761, 0.4192, 0.6022], ["O", 0.9222, 0.855, 0.8672], ["O", 0.1887, 0.8403, 0.5687], ["O", 0.5203, 0.8349, 0.6211], ["Ca", 0.7782, 0.6359, 0.6526], ["O", 0.0622, 0.3076, 0.8976], ["O", 0.1502, 0.8274, 0.9661], ["O", 0.4171, 0.6035, 0.7273], ["Ca", 0.6628, 0.0512, 0.5971], ["O", 0.0557, 0.0071, 0.9131], ["O", 0.0084, 0.7408, 0.6793], ["O", 0.2065, 0.1787, 0.6257], ["Er", 0.1394, 0.8815, 0.8859], ["Er", 0.9985, 0.3846, 0.5982], ["O", 0.8001, 0.6398, 0.5706], ["O", 0.6557, 0.0745, 0.6761], ["O", 0.6715, 0.4219, 0.6795], ["O", 0.957, 0.4235, 0.84], ["Er", 0.8401, 0.8611, 0.9404], ["O", 0.7501, 0.1291, 0.8707], ["O", 0.3273, 0.0424, 0.6742], ["O", 0.6664, 0.3092, 0.5679], ["Ca", 0.1109, 0.2761, 0.6551], ["O", 0.8953, 0.2053, 0.6275], ["O", 0.8336, 0.164, 0.9665], ["O", 0.0007, 0.5056, 0.9675], ["O", 0.0174, 0.5368, 0.5685], ["Er", 0.5232, 0.8982, 0.8871], ["Ca", 0.4405, 0.2843, 0.6574], ["Ca", 0.8663, 0.1501, 0.6983], ["Ca", 0.5912, 0.4162, 0.9349], ["O", 0.3279, 0.6676, 0.9681], ["Ca", 0.4812, 0.64, 0.9452], ["Er", 0.8282, 0.1916, 0.8311], ["Ca", 0.5498, 0.8538, 0.7041], ["N", 0.8863, 0.4953, 0.6255], ["O", 0.668, 0.8678, 0.5691], ["Ca", 0.3261, 0.7516, 0.5935], ["O", 0.746, 0.643, 0.9202], ["Ca", 0.6964, 0.6927, 0.8818], ["O", 0.4446, 0.8173, 0.8495], ["Ca", 0.4662, 0.6597, 0.8266], ["O", 0.18, 0.875, 0.8402], ["O", 0.7975, 0.3767, 0.921], ["Ca", 0.9006, 0.5446, 0.7078], ["O", 0.1614, 0.353, 0.5702], ["Ca", 0.2996, 0.8078, 0.939], ["N", 0.3246, 0.7336, 0.6767], ["Ca", 0.9994, 0.7417, 0.5958], ["Ca", 0.9095, 0.3895, 0.8838], ["O", 0.9937, 0.3919, 0.681], ["N", 0.7743, 0.9738, 0.7298], ["O", 0.0665, 0.6767, 0.9038], ["O", 0.7272, 0.9024, 0.905], ["Ca", 0.0141, 0.3402, 0.9429], ["Ca", 0.2367, 0.8549, 0.7046], ["Er", 0.9264, 0.0675, 0.8829], ["Ca", 0.6643, 0.717, 0.5978], ["O", 0.4782, 0.988, 0.5702], ["O", 0.31, 0.7001, 0.8015], ["Ca", 0.0024, 0.9288, 0.8289], ["Ca", 0.966, 0.0516, 0.6058], ["O", 0.3969, 0.6758, 0.9073], ["O", 0.343, 0.2128, 0.5697], ["Er", 0.3323, 0.377, 0.5989], ["O", 0.8374, 0.6828, 0.9683], ["O", 0.2118, 0.501, 0.6216], ["O", 0.4568, 0.9016, 0.7432], ["Er", 0.8607, 0.8557, 0.7063], ["O", 0.9961, 0.0567, 0.681], ["N", 0.1805, 0.3183, 0.9648], ["O", 0.4822, 0.9884, 0.9663], ["O", 0.6507, 0.0653, 0.8022], ["N", 0.5418, 0.496, 0.6242], ["Er", 0.2301, 0.5323, 0.7008], ["O", 0.3722, 0.3404, 0.9167], ["Er", 0.9224, 0.5972, 0.9378], ["O", 0.7726, 0.6401, 0.724], ["Er", 0.1112, 0.6395, 0.6492], ["O", 0.0125, 0.9841, 0.5697], ["Ca", 0.4479, 0.6316, 0.6485], ["O", 0.5702, 0.1909, 0.6265], ["O", 0.8868, 0.8289, 0.6234], ["Ca", 0.4128, 0.9358, 0.8186], ["Er", 0.4425, 0.9546, 0.651], ["O", 0.5093, 0.4868, 0.9687], ["O", 0.8558, 0.1833, 0.5706], ["O", 0.9705, 0.1101, 0.8391], ["Ca", 0.1417, 0.6455, 0.8334], ["Ca", 0.66, 0.157, 0.9428], ["O", 0.6664, 0.829, 0.9673], ["Er", 0.2092, 0.164, 0.9429], ["O", 0.342, 0.4252, 0.6784], ["Ca", 0.3221, 0.0428, 0.5957], ["O", 0.6571, 0.7258, 0.6825], ["Er", 0.65, 0.9703, 0.7634], ["O", 0.1293, 0.6275, 0.7267], ["O", 0.6504, 0.3203, 0.968], ["N", 0.2233, 0.8357, 0.6253], ["O", 0.3691, 0.9578, 0.9024], ["Ca", 0.1086, 0.9589, 0.6534], ["O", 0.0109, 0.0035, 0.9682], ["Er", 0.7711, 0.2893, 0.6537], ["Er", 0.5596, 0.5322, 0.7064], ["Er", 0.3087, 0.4561, 0.8911], ["O", 0.4724, 0.5418, 0.8605], ["O", 0.4953, 0.5239, 0.5694]]}, "structure_after_r2scan": {"lattice_angstrom": [[9.228, 5.328, 0.0], [-9.228, 5.328, 0.0], [0.0, 0.0, 51.032]], "sites_fractional": [["Si", 0.0006, 0.5023, 0.5375], ["Si", 0.1662, 0.8345, 0.5371], ["Si", 0.0065, 0.9995, 0.5386], ["Si", 0.1615, 0.3333, 0.5379], ["Si", 0.334, 0.6668, 0.5286], ["Si", 0.3375, 0.1773, 0.5381], ["Si", 0.5002, 0.5049, 0.5376], ["Si", 0.6721, 0.8392, 0.5383], ["Si", 0.4932, 0.9993, 0.5387], ["Si", 0.6687, 0.3323, 0.537], ["Si", 0.828, 0.6634, 0.5377], ["Si", 0.8348, 0.167, 0.5386], ["C", 0.1671, 0.6681, 0.5241], ["C", 0.3319, 0.0048, 0.5256], ["C", 0.1683, 0.1707, 0.5254], ["C", 0.3306, 0.4978, 0.5244], ["C", 0.5016, 0.8361, 0.5253], ["C", 0.5037, 0.3392, 0.5251], ["C", 0.6653, 0.6701, 0.525], ["C", 0.8384, 0.0027, 0.5257], ["C", 0.6647, 0.1621, 0.5256], ["C", 0.8345, 0.5006, 0.5248], ["C", 0.9982, 0.8302, 0.5251], ["C", 0.9983, 0.3348, 0.5252], ["Si", 0.1656, 0.6666, 0.4867], ["Si", 0.3331, 0.002, 0.4883], ["Si", 0.1664, 0.167, 0.4883], ["Si", 0.3325, 0.4983, 0.4868], ["Si", 0.5014, 0.8347, 0.4871], ["Si", 0.501, 0.3345, 0.4881], ["Si", 0.667, 0.6674, 0.4881], ["Si", 0.8349, 0.0004, 0.4885], ["Si", 0.6661, 0.1655, 0.4884], ["Si", 0.8334, 0.4997, 0.488], ["Si", 0.9994, 0.8331, 0.4882], ["Si", 0.9987, 0.3326, 0.4881], ["C", 0.1667, 0.5, 0.4754], ["C", 0.3333, 0.8333, 0.4754], ["C", 0.1667, 1.0, 0.4754], ["C", 0.3333, 0.3333, 0.4754], ["C", 0.5, 0.6667, 0.4754], ["C", 0.5, 0.1667, 0.4754], ["C", 0.6667, 0.5, 0.4754], ["C", 0.8333, 0.8333, 0.4754], ["C", 0.6667, 1.0, 0.4754], ["C", 0.8333, 0.3333, 0.4754], ["C", 0.0, 0.6667, 0.4754], ["C", 0.0, 0.1667, 0.4754], ["Si", 0.1667, 0.5, 0.4383], ["Si", 0.3333, 0.8333, 0.4383], ["Si", 0.1667, 1.0, 0.4383], ["Si", 0.3333, 0.3333, 0.4383], ["Si", 0.5, 0.6667, 0.4383], ["Si", 0.5, 0.1667, 0.4383], ["Si", 0.6667, 0.5, 0.4383], ["Si", 0.8333, 0.8333, 0.4383], ["Si", 0.6667, 1.0, 0.4383], ["Si", 0.8333, 0.3333, 0.4383], ["Si", 0.0, 0.6667, 0.4383], ["Si", 0.0, 0.1667, 0.4383], ["C", 0.1667, 0.6667, 0.426], ["C", 0.3333, 0.0, 0.426], ["C", 0.1667, 0.1667, 0.426], ["C", 0.3333, 0.5, 0.426], ["C", 0.5, 0.8333, 0.426], ["C", 0.5, 0.3333, 0.426], ["C", 0.6667, 0.6667, 0.426], ["C", 0.8333, 0.0, 0.426], ["C", 0.6667, 0.1667, 0.426], ["C", 0.8333, 0.5, 0.426], ["C", 0.0, 0.8333, 0.426], ["C", 0.0, 0.3333, 0.426], ["Si", 0.1667, 0.6667, 0.389], ["Si", 0.3333, 0.0, 0.389], ["Si", 0.1667, 0.1667, 0.389], ["Si", 0.3333, 0.5, 0.389], ["Si", 0.5, 0.8333, 0.389], ["Si", 0.5, 0.3333, 0.389], ["Si", 0.6667, 0.6667, 0.389], ["Si", 0.8333, 0.0, 0.389], ["Si", 0.6667, 0.1667, 0.389], ["Si", 0.8333, 0.5, 0.389], ["Si", 0.0, 0.8333, 0.389], ["Si", 0.0, 0.3333, 0.389], ["C", 1.0, 0.5, 0.3768], ["C", 0.1667, 0.8333, 0.3768], ["C", 0.0, 0.0, 0.3768], ["C", 0.1667, 0.3333, 0.3768], ["C", 0.3333, 0.6667, 0.3768], ["C", 0.3333, 0.1667, 0.3768], ["C", 0.5, 0.5, 0.3768], ["C", 0.6667, 0.8333, 0.3768], ["C", 0.5, 1.0, 0.3768], ["C", 0.6667, 0.3333, 0.3768], ["C", 0.8333, 0.6667, 0.3768], ["C", 0.8333, 0.1667, 0.3768], ["Si", 1.0, 0.5, 0.3396], ["Si", 0.1667, 0.8333, 0.3396], ["Si", 0.0, 0.0, 0.3396], ["Si", 0.1667, 0.3333, 0.3396], ["Si", 0.3333, 0.6667, 0.3396], ["Si", 0.3333, 0.1667, 0.3396], ["Si", 0.5, 0.5, 0.3396], ["Si", 0.6667, 0.8333, 0.3396], ["Si", 0.5, 1.0, 0.3396], ["Si", 0.6667, 0.3333, 0.3396], ["Si", 0.8333, 0.6667, 0.3396], ["Si", 0.8333, 0.1667, 0.3396], ["C", 0.1667, 0.6667, 0.3273], ["C", 0.3333, 0.0, 0.3273], ["C", 0.1667, 0.1667, 0.3273], ["C", 0.3333, 0.5, 0.3273], ["C", 0.5, 0.8333, 0.3273], ["C", 0.5, 0.3333, 0.3273], ["C", 0.6667, 0.6667, 0.3273], ["C", 0.8333, 0.0, 0.3273], ["C", 0.6667, 0.1667, 0.3273], ["C", 0.8333, 0.5, 0.3273], ["C", 0.0, 0.8333, 0.3273], ["C", 0.0, 0.3333, 0.3273], ["H", 0.1667, 0.6667, 0.3063], ["H", 0.3333, 0.0, 0.3063], ["H", 0.1667, 0.1667, 0.3063], ["H", 0.3333, 0.5, 0.3063], ["H", 0.5, 0.8333, 0.3063], ["H", 0.5, 0.3333, 0.3063], ["H", 0.6667, 0.6667, 0.3063], ["H", 0.8333, 0.0, 0.3063], ["H", 0.6667, 0.1667, 0.3063], ["H", 0.8333, 0.5, 0.3063], ["H", 0.0, 0.8333, 0.3063], ["H", 0.0, 0.3333, 0.3063], ["Si", 0.9998, 0.4988, 0.9998], ["Si", 0.1593, 0.8272, 0.998], ["Si", 0.0001, 0.9975, 0.9986], ["Si", 0.1722, 0.3361, 0.9966], ["Si", 0.3298, 0.668, 0.0], ["Si", 0.334, 0.165, 0.0078], ["Si", 0.5035, 0.4991, 0.001], ["Si", 0.6607, 0.8276, 0.9992], ["Si", 0.4996, 0.9984, 0.9986], ["Si", 0.665, 0.3284, 0.9997], ["Si", 0.8314, 0.6657, 0.0002], ["Si", 0.8334, 0.1639, 0.9983], ["C", 0.1638, 0.6662, 0.0125], ["C", 0.3303, 0.9951, 0.0113], ["C", 0.1659, 0.166, 0.0114], ["C", 0.3348, 0.5008, 0.0116], ["C", 0.4985, 0.8335, 0.0121], ["C", 0.5009, 0.3313, 0.0135], ["C", 0.6668, 0.6662, 0.013], ["C", 0.8324, 0.9968, 0.0108], ["C", 0.6666, 0.1636, 0.0117], ["C", 0.8311, 0.4977, 0.0118], ["C", 0.9992, 0.8329, 0.0119], ["C", 0.0017, 0.3312, 0.0109], ["Si", 0.1655, 0.6665, 0.0491], ["Si", 0.3326, 0.998, 0.0497], ["Si", 0.1657, 0.1668, 0.0497], ["Si", 0.333, 0.5006, 0.0487], ["Si", 0.5004, 0.8336, 0.0489], ["Si", 0.501, 0.3337, 0.0504], ["Si", 0.6667, 0.6672, 0.0494], ["Si", 0.8327, 0.9988, 0.0485], ["Si", 0.6674, 0.1659, 0.0488], ["Si", 0.8331, 0.4994, 0.0489], ["Si", 0.9995, 0.8328, 0.0489], ["Si", 0.0007, 0.3333, 0.0483], ["C", 0.1667, 0.5, 0.0616], ["C", 0.3333, 0.8333, 0.0616], ["C", 0.1667, 1.0, 0.0616], ["C", 0.3333, 0.3333, 0.0616], ["C", 0.5, 0.6667, 0.0616], ["C", 0.5, 0.1667, 0.0616], ["C", 0.6667, 0.5, 0.0616], ["C", 0.8333, 0.8333, 0.0616], ["C", 0.6667, 1.0, 0.0616], ["C", 0.8333, 0.3333, 0.0616], ["C", 0.0, 0.6667, 0.0616], ["C", 0.0, 0.1667, 0.0616], ["Si", 0.1667, 0.5, 0.0987], ["Si", 0.3333, 0.8333, 0.0987], ["Si", 0.1667, 1.0, 0.0987], ["Si", 0.3333, 0.3333, 0.0987], ["Si", 0.5, 0.6667, 0.0987], ["Si", 0.5, 0.1667, 0.0987], ["Si", 0.6667, 0.5, 0.0987], ["Si", 0.8333, 0.8333, 0.0987], ["Si", 0.6667, 1.0, 0.0987], ["Si", 0.8333, 0.3333, 0.0987], ["Si", 0.0, 0.6667, 0.0987], ["Si", 0.0, 0.1667, 0.0987], ["C", 0.1667, 0.6667, 0.111], ["C", 0.3333, 0.0, 0.111], ["C", 0.1667, 0.1667, 0.111], ["C", 0.3333, 0.5, 0.111], ["C", 0.5, 0.8333, 0.111], ["C", 0.5, 0.3333, 0.111], ["C", 0.6667, 0.6667, 0.111], ["C", 0.8333, 0.0, 0.111], ["C", 0.6667, 0.1667, 0.111], ["C", 0.8333, 0.5, 0.111], ["C", 0.0, 0.8333, 0.111], ["C", 0.0, 0.3333, 0.111], ["Si", 0.1667, 0.6667, 0.148], ["Si", 0.3333, 0.0, 0.148], ["Si", 0.1667, 0.1667, 0.148], ["Si", 0.3333, 0.5, 0.148], ["Si", 0.5, 0.8333, 0.148], ["Si", 0.5, 0.3333, 0.148], ["Si", 0.6667, 0.6667, 0.148], ["Si", 0.8333, 0.0, 0.148], ["Si", 0.6667, 0.1667, 0.148], ["Si", 0.8333, 0.5, 0.148], ["Si", 0.0, 0.8333, 0.148], ["Si", 0.0, 0.3333, 0.148], ["C", 1.0, 0.5, 0.1602], ["C", 0.1667, 0.8333, 0.1602], ["C", 0.0, 0.0, 0.1602], ["C", 0.1667, 0.3333, 0.1602], ["C", 0.3333, 0.6667, 0.1602], ["C", 0.3333, 0.1667, 0.1602], ["C", 0.5, 0.5, 0.1602], ["C", 0.6667, 0.8333, 0.1602], ["C", 0.5, 1.0, 0.1602], ["C", 0.6667, 0.3333, 0.1602], ["C", 0.8333, 0.6667, 0.1602], ["C", 0.8333, 0.1667, 0.1602], ["Si", 1.0, 0.5, 0.1974], ["Si", 0.1667, 0.8333, 0.1974], ["Si", 0.0, 0.0, 0.1974], ["Si", 0.1667, 0.3333, 0.1974], ["Si", 0.3333, 0.6667, 0.1974], ["Si", 0.3333, 0.1667, 0.1974], ["Si", 0.5, 0.5, 0.1974], ["Si", 0.6667, 0.8333, 0.1974], ["Si", 0.5, 1.0, 0.1974], ["Si", 0.6667, 0.3333, 0.1974], ["Si", 0.8333, 0.6667, 0.1974], ["Si", 0.8333, 0.1667, 0.1974], ["C", 0.1667, 0.6667, 0.2097], ["C", 0.3333, 0.0, 0.2097], ["C", 0.1667, 0.1667, 0.2097], ["C", 0.3333, 0.5, 0.2097], ["C", 0.5, 0.8333, 0.2097], ["C", 0.5, 0.3333, 0.2097], ["C", 0.6667, 0.6667, 0.2097], ["C", 0.8333, 0.0, 0.2097], ["C", 0.6667, 0.1667, 0.2097], ["C", 0.8333, 0.5, 0.2097], ["C", 0.0, 0.8333, 0.2097], ["C", 0.0, 0.3333, 0.2097], ["H", 0.1667, 0.6667, 0.2307], ["H", 0.3333, 0.0, 0.2307], ["H", 0.1667, 0.1667, 0.2307], ["H", 0.3333, 0.5, 0.2307], ["H", 0.5, 0.8333, 0.2307], ["H", 0.5, 0.3333, 0.2307], ["H", 0.6667, 0.6667, 0.2307], ["H", 0.8333, 0.0, 0.2307], ["H", 0.6667, 0.1667, 0.2307], ["H", 0.8333, 0.5, 0.2307], ["H", 0.0, 0.8333, 0.2307], ["H", 0.0, 0.3333, 0.2307], ["Ca", 0.3056, 0.6547, 0.757], ["Er", 0.651, 0.3571, 0.6065], ["O", 0.9572, 0.8599, 0.8676], ["O", 0.1718, 0.8186, 0.5685], ["O", 0.5062, 0.8041, 0.6209], ["Ca", 0.7697, 0.5987, 0.6523], ["O", 0.0876, 0.3122, 0.8959], ["O", 0.1508, 0.8227, 0.9659], ["O", 0.4084, 0.5698, 0.727], ["Ca", 0.6514, 0.0184, 0.5967], ["O", 0.1238, 0.0465, 0.9078], ["O", 0.0006, 0.6973, 0.6788], ["O", 0.1939, 0.143, 0.6243], ["Er", 0.1843, 0.8994, 0.8864], ["Er", 0.9904, 0.3547, 0.5973], ["O", 0.8078, 0.6496, 0.5692], ["O", 0.6488, 0.0371, 0.676], ["O", 0.6542, 0.3911, 0.6816], ["O", 0.9499, 0.3989, 0.8379], ["Er", 0.8223, 0.8467, 0.9432], ["O", 0.7748, 0.1237, 0.8709], ["O", 0.3178, 0.0039, 0.6738], ["O", 0.6752, 0.3225, 0.5682], ["Ca", 0.1116, 0.2517, 0.6531], ["O", 0.8882, 0.1731, 0.6275], ["O", 0.831, 0.1614, 0.9661], ["O", 0.001, 0.5029, 0.9679], ["O", 0.0195, 0.5194, 0.5694], ["Er", 0.5607, 0.8963, 0.8877], ["Ca", 0.431, 0.2469, 0.6593], ["Ca", 0.8645, 0.1094, 0.6969], ["Ca", 0.6264, 0.4476, 0.9374], ["O", 0.3226, 0.6749, 0.9686], ["Ca", 0.402, 0.5601, 0.947], ["Er", 0.8361, 0.1673, 0.831], ["Ca", 0.5409, 0.8181, 0.7034], ["N", 0.8735, 0.4543, 0.6263], ["O", 0.6712, 0.8532, 0.57], ["Ca", 0.3182, 0.7336, 0.5917], ["O", 0.7895, 0.6606, 0.919], ["Ca", 0.7264, 0.7016, 0.8819], ["O", 0.5282, 0.8339, 0.8484], ["Ca", 0.484, 0.6445, 0.8268], ["O", 0.2075, 0.8608, 0.8406], ["O", 0.8318, 0.3935, 0.9214], ["Ca", 0.8923, 0.5098, 0.7072], ["O", 0.1611, 0.3454, 0.5702], ["Ca", 0.3226, 0.8272, 0.9398], ["N", 0.3158, 0.6958, 0.6764], ["Ca", 0.9824, 0.6864, 0.596], ["Ca", 0.9117, 0.3648, 0.8828], ["O", 0.9867, 0.3535, 0.6809], ["N", 0.7641, 0.9432, 0.7304], ["O", 0.1193, 0.7178, 0.9089], ["O", 0.765, 0.9122, 0.9049], ["Ca", 0.0064, 0.3385, 0.9425], ["Ca", 0.2278, 0.8168, 0.7036], ["Er", 0.9615, 0.0692, 0.8828], ["Ca", 0.6565, 0.6795, 0.596], ["O", 0.4706, 0.9761, 0.5706], ["O", 0.319, 0.6789, 0.8037], ["Ca", 0.0446, 0.9352, 0.8304], ["Ca", 0.9451, 0.0089, 0.6063], ["O", 0.431, 0.6676, 0.9052], ["O", 0.3497, 0.2013, 0.5701], ["Er", 0.3252, 0.349, 0.5974], ["O", 0.8339, 0.6741, 0.9681], ["O", 0.1945, 0.4592, 0.6237], ["O", 0.4445, 0.8782, 0.7417], ["Er", 0.8467, 0.8171, 0.7073], ["O", 0.9857, 0.0067, 0.6821], ["N", 0.1896, 0.3326, 0.9635], ["O", 0.4877, 0.9992, 0.9668], ["O", 0.6655, 0.0487, 0.7996], ["N", 0.53, 0.4567, 0.6241], ["Er", 0.2247, 0.4989, 0.7006], ["O", 0.3948, 0.3603, 0.9198], ["Er", 0.9585, 0.6233, 0.939], ["O", 0.7658, 0.6058, 0.7249], ["Er", 0.1057, 0.6013, 0.6485], ["O", 0.0304, 0.9961, 0.5697], ["Ca", 0.4377, 0.5973, 0.6474], ["O", 0.5668, 0.1526, 0.6287], ["O", 0.8804, 0.7906, 0.6236], ["Ca", 0.4351, 0.9154, 0.8204], ["Er", 0.4312, 0.9186, 0.6501], ["O", 0.5192, 0.4883, 0.97], ["O", 0.845, 0.1724, 0.5708], ["O", 0.9901, 0.1028, 0.8387], ["Ca", 0.1273, 0.6189, 0.8294], ["Ca", 0.6612, 0.1629, 0.9422], ["O", 0.65, 0.8118, 0.9672], ["Er", 0.2209, 0.1748, 0.9427], ["O", 0.3358, 0.3924, 0.679], ["Ca", 0.2737, 0.0085, 0.5947], ["O", 0.6518, 0.6932, 0.6836], ["Er", 0.6479, 0.9991, 0.7577], ["O", 0.1265, 0.5912, 0.7272], ["O", 0.647, 0.3159, 0.9682], ["N", 0.2117, 0.7982, 0.6254], ["O", 0.4148, 0.9682, 0.901], ["Ca", 0.0954, 0.9167, 0.6534], ["O", 0.0133, 0.0047, 0.9661], ["Er", 0.7728, 0.2476, 0.6535], ["Er", 0.5537, 0.5002, 0.7061], ["Er", 0.3356, 0.4526, 0.8894], ["O", 0.4983, 0.5269, 0.8595], ["O", 0.4797, 0.5122, 0.5691]]}, "definitions": "The barrier for holes is the channel's valence edge less the insulator's, and that for electrons is the insulator's conduction edge less the channel's. By our own rule, the glass's valence edge passes over one filled level for every 20 anions, which in oxides usually puts it 0.2 to 0.7 eV under the highest, and with nitrogen can put it further. Its conduction edge passes over up to as many empty levels that are spread over fewer than ten atoms.", "run_times": ["r²SCAN and HSE06 on the channel's crystal in our DFT code (8 atoms): 8 s on 16 vCPUs (Intel Xeon).", "melt, quench and vibrations of the glass with PET-MAD, 6 runs (107 atoms): 1,813 to 2,863 s each on 4 vCPUs (AMD EPYC).", "r²SCAN relaxation of the glass in our DFT code, 6 runs (107 atoms): 202 to 1,010 s each on 16 vCPUs (Intel Xeon).", "levels of the glass in our DFT code, once with HSE06 and twice with dielectric-dependent PBE0, 6 runs (107 atoms): 439 to 686 s each on 16 vCPUs (AMD EPYC, Intel Xeon).", "melt and quench of the insulator on the channel with PET-MAD, 10 runs (276 atoms): 507 to 1,521 s each on 16 vCPUs (AMD EPYC, Intel Xeon).", "r²SCAN relaxation of the stack in our DFT code, 10 runs (372 atoms): 309 to 930 s each on 16 vCPUs (AMD EPYC, Intel Xeon)."]}